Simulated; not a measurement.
{"formula": "Bi3InMo2O12", "space_group": "C2/c", "property": "refractive index and optical absorption", "method": {"name": "r²SCAN by independent particles, moved to HSE06's gap, without excitons, local fields, phonons or spin–orbit coupling", "program": "dft", "known_error": "In our tests on 54 crystals with direct gaps over 1.2 eV, it missed the refractive index measured below the gap by 3% on average, while Abbe numbers were about a quarter too high, and absorption near the edge was often only half the measured."}, "notes": ["If p, d or f levels of Bi form a band edge, spin–orbit coupling mixes them, which can brighten a weak or forbidden transition, though not one that parity forbids, and can shrink the spread between polarisations.", "The onsets share the error of HSE06's gap. In our tests on 25 oxides of early transition metals to which it gave 2 to 4 eV, HSE06 missed the measured gap, mostly an edge of absorption, by 0.4 eV on average, and was usually too wide.", "Coordinates of k are in the reciprocal axes of the conventional cell.", "The remaining notes are on the crystal's structure and ground state.", "With spin–orbit coupling a gap in r²SCAN is usually too narrow, so it needn't be nearer the real one than the gap without."], "caution": "Some of these results are doubtful; see the notes after them.", "structure": {"cell": {"a": 17.058, "b": 11.62, "c": 5.37, "beta": 104.87}, "sites": [["Bi", "4e", 0, 0.1601, 0.25], ["Bi", "8f", 0.1563, 0.3822, 0.4352], ["In", "4e", 0, 0.5937, 0.25], ["Mo", "8f", 0.1683, 0.1276, 0.9274], ["O", "8f", 0.0516, 0.2921, 0.5255], ["O", "8f", 0.0854, 0.477, 0.0869], ["O", "8f", 0.0957, 0.0428, 0.7197], ["O", "8f", 0.1159, 0.2146, 0.118], ["O", "8f", 0.2163, 0.2126, 0.7381], ["O", "8f", 0.2466, 0.045, 0.1326]], "relaxed_in": "r²SCAN", "starting_structure": "a guess, made by putting other elements into another crystal's structure, and relaxing or resizing it with learned potentials"}, "values": {"refractive_index_at_long_wavelengths": 2.26, "electronic_permittivity": 5.1, "refractive_index_at_589_nm": 2.35, "refractive_index_at_589_nm_by_polarisation": {"along b": 2.31, "at 13° from c": 2.35, "at 28° from a": 2.38}, "birefringence_at_long_wavelengths": 0.058, "birefringence_at_589_nm": 0.072, "abbe_number": 20, "onset_of_direct_absorption_at_1_per_μm_eV": 3.99, "onset_above_band_gap_eV": 0.04, "onset_of_direct_absorption_at_10_per_μm_eV": 4.04, "direct_absorption_at_589_nm_per_μm": 0, "efficiency_of_an_ideal_solar_cell_0.5_μm_thick_by_direct_absorption_percent": 0.0}, "ground_state": {"method": "r²SCAN", "program": "dft", "energy_above_hull_meV_per_atom": 0, "magnetic_order": "none"}, "notes_on_the_results": {"notes": ["Every transition is moved up by 0.78 eV, which makes the least direct gap 3.99 eV, as in HSE06. The band gap in HSE06 is 3.96 eV, and without phonons nothing is absorbed between the two.", "The transition across r²SCAN's least direct gap, at a point near k = (0.5, 0, −0.48), is forbidden or nearly so: its Kane energy 2|p|²/m is under 0.01 eV. The first transition at that point whose mean Kane energy is 1 eV or more lies 0.08 eV higher. But absorption is strong just above that gap, so the transition across the least direct gap doesn't describe the edge.", "Some polarisation reaches 1 per μm at 3.99 eV, and at 4.20 eV all of them do, a spread of 0.21 eV. The first polarisation lies at 7° from c and the last along b, 90° apart.", "Up to 11 eV, the mean ε₂, smoothed by 0.1 eV, has peaks of 3.2 at 4.2 eV, 6.6 at 5.9 eV and 7.1 at 8.3 eV.", "Spin–orbit coupling, which is left out, narrows the least direct gap by 0.19 eV, and may move the onsets by as much.", "The remaining notes are on the crystal's structure and ground state.", "The ground state's band edges weren't searched for again with spin–orbit coupling, so its gap with that may be too wide.", "Without spin–orbit coupling, a wide gap in r²SCAN of an oxide of Bi is typically within about 10% of the measured edge of absorption."]}, "run_times": {"this_property": ["HSE06 single point with band energies (36 atoms, 12 k-points, bands at 6 k-points): 39 s on 16 vCPUs (AMD EPYC).", "r²SCAN single point with independent-particle optics (36 atoms, 36 k-points, 287 bands, k·p interpolation between the k-points): 56 s on 16 vCPUs (AMD EPYC).", "r²SCAN single point with independent-particle optics (36 atoms, 36 k-points, 1 k-point for the optics, 77 empty bands): 29 s on 16 vCPUs (AMD EPYC).", "Together these used 33 vCPU-minutes."]}}